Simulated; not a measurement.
{"formula": "Ba2PdP", "space_group": "P2_1/m", "property": "plasma frequency and Fermi velocity", "method": {"name": "r²SCAN+rVV10", "program": "The DFT code and BoltzTraP2 26.3.1", "known_error": "In our tests on 28 metals, its plasma frequencies missed the measured ones by 13% in the median and were mostly too high, most of all in the magnets Fe and FeSn, at 1.7 and 2.6 times the measured."}, "notes": ["BoltzTraP2 interpolated the bands from 649 irreducible k-points. The sums over the Fermi surface are at 300 K, without spin–orbit coupling. The plasma frequency is Drude's, unscreened. All electrons are taken to have one mean free path λ, which isn't calculated. Correlations that make electrons heavier are left out."], "values": {"plasma_frequency_eV": 2.08, "rms_fermi_velocity_1e5_m_per_s": 2.66, "resistivity_times_mean_free_path_1e-16_ohm_m2": 32.6, "lowest_plasma_frequency_eV": 1.16, "highest_plasma_frequency_eV": 2.96, "resistivity_times_mean_free_path_along_best_axis_1e-16_ohm_m2": 17.6, "resistivity_times_mean_free_path_along_worst_axis_1e-16_ohm_m2": 81.0}, "structure": {"cell": {"a": 6.246, "b": 4.536, "c": 8.859, "beta": 107.85}, "sites": [["Ba", "2e", 0.2076, 0.25, 0.4172], ["Ba", "2e", 0.7105, 0.25, 0.9366], ["Pd", "2e", 0.2047, 0.25, 0.765], ["P", "2e", 0.6606, 0.25, 0.2866]], "relaxed_in": "r²SCAN+rVV10", "starting_structure": "a calculated one from the Alexandria database"}, "ground_state": {"method": "r²SCAN+rVV10", "program": "dft", "energy_above_hull_meV_per_atom": 138, "magnetic_order": "none"}, "notes_on_the_results": {"notes": ["The plasma frequency is 2.96 eV along b, 1.70 at 13° from [101] and 1.16 at 7° from [10−1], with a root mean square of 2.08. On their own k-mesh, these sums have 0.70 states per eV and atom at the Fermi level.", "The resistivity times λ is 17.6 × 10⁻¹⁶ Ω m² along b, 43.5 at 16° from [101] and 81.0 at 5° from [10−1], with a harmonic mean of 32.6."]}, "run_times": {"this_property": ["r²SCAN+rVV10 single point with band energies, 5 runs (8 atoms, 200 k-points): from 8 s (bands at 248 k-points) to 17 s (bands at 649 k-points) on 16 vCPUs, summing to 65 s.", "BoltzTraP2, band interpolation and Boltzmann transport, 3 runs (8 atoms, 4 bands): from 2 s (95 irreducible k-points) to 4 s (649 irreducible k-points) on 4 vCPUs (AMD EPYC), summing to 8 s.", "Together these used 18 vCPU-minutes."]}}